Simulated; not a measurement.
{"series": "Ions by the loss of H from HfHX2, in the gas", "what_changes": "the ligand X", "about": "These values are gathered from the members' own records, and the series may have further members that aren't given here. A pair of members is compared in the methods that have both. The methods disagree on it if two put it in opposite orders, each by more than any stated margin, and it's otherwise too close to tell if one is within that margin. Signs are counted likewise. A percentage is null where the mean size is within the margin. Agreement between methods doesn't show that they're right.", "quantities": [{"quantity": "the threshold at 0 K of dissociative attachment, with the electron on what is lost, in eV", "methods_and_checks": ["A threshold is the least energy that an electron has to bring for the parts at rest, with no barrier or resonance calculated, and a negative one means that the step gives out energy. Single points in PySCF, in a triple-zeta basis with diffuse functions (quadruple zeta for CCSD(T)), on ωB97X-D3(BJ) structures, with a shared spin–orbit shift and, unless the value is vertical, zero-point energy. A member may never have been made. Each ion has the lowest form that any start reached. Other isomers weren't searched for, and may lie lower. Thresholds of attachment aren't checked against measurements."], "members": [{"member": "e⁻ + HfCp2H → HfCp2 + H⁻ (X = Cp)", "note": "The singlet of HfCp2 lies too close to its triplet to be sure of its spin.", "ωB97M-V": 2.69, "PBE0-D3(BJ)": 2.64, "r²SCAN-D4": 2.59, "B2GP-PLYP-D3(BJ)": 2.82}, {"member": "e⁻ + HfHF2 → HfF2 + H⁻ (X = F)", "ωB97M-V": 2.13, "PBE0-D3(BJ)": 2.46, "r²SCAN-D4": 2.45, "B2GP-PLYP-D3(BJ)": 2.38, "CCSD(T)": 2.08}, {"member": "e⁻ + HfHCl2 → HfCl2 + H⁻ (X = Cl)", "note": "In the reference determinant of CCSD(T), HfCl2 is a mixture of spins (⟨S²⟩ is 0.51, against 0.00 for a pure singlet), which makes CCSD(T) and B2GP-PLYP-D3(BJ) less sure.", "ωB97M-V": 2.16, "PBE0-D3(BJ)": 2.43, "r²SCAN-D4": 2.47, "B2GP-PLYP-D3(BJ)": 2.47, "CCSD(T)": 2.24}, {"member": "e⁻ + HfH(NMe2)2 → Hf(NMe2)2 + H⁻ (X = NMe2, dimethylamido)", "ωB97M-V": 2.18, "PBE0-D3(BJ)": 2.46, "r²SCAN-D4": 2.65, "B2GP-PLYP-D3(BJ)": 2.4, "CCSD(T)": 2.1}], "agreement": {"margin": 0.05, "all methods": {"on_each_member's_sign": {"agree": 4, "disagree": 0}, "on_each_pair's_order": {"agree": 2, "disagree": 2, "too_close_to_tell": 2}}, "PBE0-D3(BJ) against ωB97M-V": {"on_each_member's_sign": {"agree": 4, "disagree": 0}, "on_each_pair's_order": {"agree": 3, "disagree": 0, "too_close_to_tell": 3}, "mean_difference": 0.208, "mean_absolute_difference_as_percent_of_the_mean_size": 10.2, "mean_absolute_difference_in_changes_between_members_as_percent_of_their_mean_size": 67.6}, "r²SCAN-D4 against ωB97M-V": {"on_each_member's_sign": {"agree": 4, "disagree": 0}, "on_each_pair's_order": {"agree": 2, "disagree": 1, "too_close_to_tell": 3}, "mean_difference": 0.25, "mean_absolute_difference_as_percent_of_the_mean_size": 13.1, "mean_absolute_difference_in_changes_between_members_as_percent_of_their_mean_size": 101.2}, "B2GP-PLYP-D3(BJ) against ωB97M-V": {"on_each_member's_sign": {"agree": 4, "disagree": 0}, "on_each_pair's_order": {"agree": 3, "disagree": 0, "too_close_to_tell": 3}, "mean_difference": 0.227, "mean_absolute_difference_as_percent_of_the_mean_size": 9.9, "mean_absolute_difference_in_changes_between_members_as_percent_of_their_mean_size": 33.5}, "CCSD(T) against ωB97M-V": {"on_each_member's_sign": {"agree": 3, "disagree": 0}, "on_each_pair's_order": {"agree": 0, "disagree": 0, "too_close_to_tell": 3}, "mean_difference": -0.0167, "mean_absolute_difference_as_percent_of_the_mean_size": 3.2, "mean_absolute_difference_in_changes_between_members_as_percent_of_their_mean_size": null}}}, {"quantity": "the threshold at 0 K of dissociative ionisation, in eV", "methods_and_checks": ["A threshold is the least energy that an electron has to bring for the parts at rest, with no barrier or resonance calculated, and a negative one means that the step gives out energy. Single points in PySCF, in a triple-zeta basis with diffuse functions (quadruple zeta for CCSD(T)), on ωB97X-D3(BJ) structures, with a shared spin–orbit shift and, unless the value is vertical, zero-point energy. A member may never have been made. Each ion has the lowest form that any start reached. Other isomers weren't searched for, and may lie lower. The check that follows covers only the members that are marked as within it. On 16 measured thresholds of dissociative ionisation (of halomethanes, three hydrides and three carbonyls), ωB97M-V is off by a mean of 0.25 eV (2.1%), which passes the limit of 3% that was set beforehand, as do its trends."], "members": [{"member": "e⁻ + HfCp2H → HfCp2⁺ + H + 2 e⁻ (X = Cp)", "ωB97M-V": 8.68, "PBE0-D3(BJ)": 8.53, "r²SCAN-D4": 8.66, "B2GP-PLYP-D3(BJ)": 8.62}, {"member": "e⁻ + HfHF2 → HfF2⁺ + H + 2 e⁻ (X = F)", "ωB97M-V": 10.67, "PBE0-D3(BJ)": 10.56, "r²SCAN-D4": 10.62, "B2GP-PLYP-D3(BJ)": 10.57, "CCSD(T)": 10.66}, {"member": "e⁻ + HfHCl2 → HfCl2⁺ + H + 2 e⁻ (X = Cl)", "ωB97M-V": 10.58, "PBE0-D3(BJ)": 10.42, "r²SCAN-D4": 10.5, "B2GP-PLYP-D3(BJ)": 10.44, "CCSD(T)": 10.58}, {"member": "e⁻ + HfH(NMe2)2 → Hf(NMe2)2⁺ + H + 2 e⁻ (X = NMe2, dimethylamido)", "ωB97M-V": 8.82, "PBE0-D3(BJ)": 8.65, "r²SCAN-D4": 8.77, "B2GP-PLYP-D3(BJ)": 8.62, "CCSD(T)": 8.77}], "agreement": {"margin": 0.05, "all methods": {"on_each_member's_sign": {"agree": 4, "disagree": 0}, "on_each_pair's_order": {"agree": 5, "disagree": 0, "too_close_to_tell": 1}}, "PBE0-D3(BJ) against ωB97M-V": {"on_each_member's_sign": {"agree": 4, "disagree": 0}, "on_each_pair's_order": {"agree": 6, "disagree": 0}, "mean_difference": -0.147, "mean_absolute_difference_as_percent_of_the_mean_size": 1.5, "mean_absolute_difference_in_changes_between_members_as_percent_of_their_mean_size": 2.5}, "r²SCAN-D4 against ωB97M-V": {"on_each_member's_sign": {"agree": 4, "disagree": 0}, "on_each_pair's_order": {"agree": 6, "disagree": 0}, "mean_difference": -0.05, "mean_absolute_difference_as_percent_of_the_mean_size": 0.5, "mean_absolute_difference_in_changes_between_members_as_percent_of_their_mean_size": 2.3}, "B2GP-PLYP-D3(BJ) against ωB97M-V": {"on_each_member's_sign": {"agree": 4, "disagree": 0}, "on_each_pair's_order": {"agree": 5, "disagree": 0, "too_close_to_tell": 1}, "mean_difference": -0.125, "mean_absolute_difference_as_percent_of_the_mean_size": 1.3, "mean_absolute_difference_in_changes_between_members_as_percent_of_their_mean_size": 6.0}, "CCSD(T) against ωB97M-V": {"on_each_member's_sign": {"agree": 3, "disagree": 0}, "on_each_pair's_order": {"agree": 3, "disagree": 0}, "mean_difference": -0.02, "mean_absolute_difference_as_percent_of_the_mean_size": 0.2, "mean_absolute_difference_in_changes_between_members_as_percent_of_their_mean_size": 2.7}}}, {"quantity": "the threshold at 0 K of dissociative attachment, with the electron on what remains, in eV", "methods_and_checks": ["A threshold is the least energy that an electron has to bring for the parts at rest, with no barrier or resonance calculated, and a negative one means that the step gives out energy. Single points in PySCF, in a triple-zeta basis with diffuse functions (quadruple zeta for CCSD(T)), on ωB97X-D3(BJ) structures, with a shared spin–orbit shift and, unless the value is vertical, zero-point energy. A member may never have been made. Each ion has the lowest form that any start reached. Other isomers weren't searched for, and may lie lower. Thresholds of attachment aren't checked against measurements."], "members": [{"member": "e⁻ + HfCp2H → HfCp2⁻ + H (X = Cp)", "ωB97M-V": 3.36, "PBE0-D3(BJ)": 2.93, "r²SCAN-D4": 2.9, "B2GP-PLYP-D3(BJ)": 3.14}, {"member": "e⁻ + HfHF2 → HfF2⁻ + H (X = F)", "ωB97M-V": 2.1, "PBE0-D3(BJ)": 2.13, "r²SCAN-D4": 2.28, "B2GP-PLYP-D3(BJ)": 2.06, "CCSD(T)": 2.03}, {"member": "e⁻ + HfHCl2 → HfCl2⁻ + H (X = Cl)", "ωB97M-V": 1.67, "PBE0-D3(BJ)": 1.73, "r²SCAN-D4": 1.91, "B2GP-PLYP-D3(BJ)": 1.62, "CCSD(T)": 1.62}, {"member": "e⁻ + HfH(NMe2)2 → Hf(NMe2)2⁻ + H (X = NMe2, dimethylamido)", "ωB97M-V": 3.03, "PBE0-D3(BJ)": 2.96, "r²SCAN-D4": 3.08, "B2GP-PLYP-D3(BJ)": 2.96, "CCSD(T)": 2.88}], "agreement": {"margin": 0.05, "all methods": {"on_each_member's_sign": {"agree": 4, "disagree": 0}, "on_each_pair's_order": {"agree": 5, "disagree": 1}}, "PBE0-D3(BJ) against ωB97M-V": {"on_each_member's_sign": {"agree": 4, "disagree": 0}, "on_each_pair's_order": {"agree": 5, "disagree": 0, "too_close_to_tell": 1}, "mean_difference": -0.102, "mean_absolute_difference_as_percent_of_the_mean_size": 5.8, "mean_absolute_difference_in_changes_between_members_as_percent_of_their_mean_size": 26.2}, "r²SCAN-D4 against ωB97M-V": {"on_each_member's_sign": {"agree": 4, "disagree": 0}, "on_each_pair's_order": {"agree": 5, "disagree": 1}, "mean_difference": 0.0025, "mean_absolute_difference_as_percent_of_the_mean_size": 9.2, "mean_absolute_difference_in_changes_between_members_as_percent_of_their_mean_size": 37.2}, "B2GP-PLYP-D3(BJ) against ωB97M-V": {"on_each_member's_sign": {"agree": 4, "disagree": 0}, "on_each_pair's_order": {"agree": 6, "disagree": 0}, "mean_difference": -0.095, "mean_absolute_difference_as_percent_of_the_mean_size": 3.7, "mean_absolute_difference_in_changes_between_members_as_percent_of_their_mean_size": 9.3}, "CCSD(T) against ωB97M-V": {"on_each_member's_sign": {"agree": 3, "disagree": 0}, "on_each_pair's_order": {"agree": 3, "disagree": 0}, "mean_difference": -0.09, "mean_absolute_difference_as_percent_of_the_mean_size": 4.0, "mean_absolute_difference_in_changes_between_members_as_percent_of_their_mean_size": 7.4}}}]}